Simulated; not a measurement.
{"formula": "LiBa3NbO6", "space_group": "R-3c", "property": "electric field gradients and quadrupole couplings", "method": {"name": "r²SCAN", "program": "dft", "known_error": "In our tests on 74 crystals, 83 quadrupole couplings of various elements lay typically 10% from the measured ones, and within 25% four times in five, though small ones can be far off."}, "notes": ["The gradients are for atoms at rest. Vzz is the tensor's principal value of largest size. A coupling is the size of eQVzz/h, for the isotope's tabulated quadrupole moment Q (Stone, IAEA, INDC(NDS)-0833, 2021).", "The remaining notes are on the crystal's structure and ground state.", "In a wide-gap oxide of Ti, V, Nb, Ta, Mo or W, the gap in r²SCAN is typically 0 to 15% below the measured edge of absorption, by our tests."], "caution": "Some of these results are doubtful; see the notes after them.", "values": {"sites": {"Li": {"Vzz_1e21_V_per_m2": -0.104, "asymmetry": 0.0, "isotope": "7Li", "quadrupole_coupling_size_MHz": 0.1, "highest_NQR_line_MHz": 0.05}, "Ba": {"Vzz_1e21_V_per_m2": 11.0, "asymmetry": 0.89, "isotope": "137Ba", "quadrupole_coupling_size_MHz": 62.6, "highest_NQR_line_MHz": 35.2}, "Nb": {"Vzz_1e21_V_per_m2": -1.66, "asymmetry": 0.0, "Vzz_axis": "along c", "isotope": "93Nb", "quadrupole_coupling_size_MHz": 12.8, "highest_NQR_line_MHz": 2.14}, "O": {"Vzz_1e21_V_per_m2": -0.89, "asymmetry": 0.07, "isotope": "17O", "quadrupole_coupling_size_MHz": 0.549, "highest_NQR_line_MHz": 0.164}}}, "structure": {"cell": {"a": 10.324, "c": 11.508}, "sites": [["Li", "6a", 0, 0, 0.25], ["Ba", "18e", 0.3529, 0, 0.25], ["Nb", "6b", 0, 0, 0], ["O", "36f", 0.0205, 0.1665, 0.3971]], "relaxed_in": "r²SCAN", "starting_structure": "a guess, made by putting other elements into another crystal's structure, and relaxing or resizing it with learned potentials"}, "ground_state": {"method": "r²SCAN", "program": "dft", "energy_above_hull_meV_per_atom": 0, "magnetic_order": "none"}, "notes_on_the_results": {"notes": ["By Löwdin's projections, Nb's d orbitals hold 3.12 electrons, and dxy + dx²−y² − (dxz + dyz)/2 − dz² is −0.01, with z along the axis of Vzz. These counts move charge from anions to cations, so they compare only between sites with like neighbours, and to about 0.03 electron. A positive imbalance makes Vzz more positive, but uneven p orbitals, which aren't counted, often outweigh it.", "Where the asymmetry is near 1, Vzz's sign and axis say little."]}, "run_times": {"this_property": ["r²SCAN single point with electric field gradients (22 atoms, 128 k-points): 11 s on 4 vCPUs (AMD EPYC).", "r²SCAN single point (22 atoms, 128 k-points): 22 s on 4 vCPUs (AMD EPYC).", "Together these used 2.2 vCPU-minutes."]}}